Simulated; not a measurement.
{"formula": "InGaF4", "space_group": "C2/c", "property": "spin–orbit splittings at the band edges", "method": {"name": "r²SCAN with spin–orbit coupling", "program": "dft", "known_error": "In our tests on 11 semiconductors with no atom heavier than tellurium, r²SCAN's split-off energies were typically 5% under the measured ones (in Carrier and Wei, arXiv:cond-mat/0403409), while its gaps are usually too narrow, and its spin splittings have had only one test against measurement (Sakano et al., arXiv:1205.3005)."}, "notes": ["The bands, and so the gap, were made self-consistent with spin–orbit coupling, with no atom moved.", "The crystal has an inversion, which with time reversal keeps every level twofold, so no band's spins are split.", "Coordinates of k are in the reciprocal axes of the conventional cell.", "The remaining notes are on the crystal's structure and ground state.", "The gap of a halide in r²SCAN is typically 25 to 35% too narrow, by our tests."], "values": {"r²SCAN_gap_without_the_coupling_eV": 2.32, "r²SCAN_gap_with_the_coupling_eV": 2.31, "valence_top_at": "zone-boundary point k = (1, 0, 0)", "conduction_bottom_at": "zone-boundary point k = (1, 0, 0)", "valence_spin_splitting_meV": 0, "valence_spin_splitting_coefficient_α_eV_Å": 0, "conduction_spin_splitting_meV": 0, "conduction_spin_splitting_coefficient_α_eV_Å": 0}, "structure": {"cell": {"a": 13.333, "b": 5.036, "c": 5.349, "beta": 108.03}, "sites": [["In", "4e", 0, 0.2327, 0.25], ["Ga", "4c", 0.25, 0.25, 0], ["F", "8f", 0.1131, 0.3744, 0.9171], ["F", "8f", 0.2107, 0.0458, 0.6795]], "relaxed_in": "r²SCAN", "starting_structure": "a calculated one from the Open Quantum Materials Database"}, "ground_state": {"method": "r²SCAN", "program": "dft", "energy_above_hull_meV_per_atom": 0, "magnetic_order": "none"}, "notes_on_the_results": {"notes": ["Without the coupling, neither edge is a threefold level that lies clear of the other bands, so no split-off energy is given."]}, "run_times": {"this_property": ["r²SCAN+SOC single point with band energies (12 atoms, 60 k-points, with a search for the band edges over many further k-points): 11 s on 16 vCPUs (AMD EPYC)."]}}